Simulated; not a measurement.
{"formula": "NiIrPt", "space_group": "P4/nmm", "property": "Mössbauer parameters", "of": {"nucleus": "193Ir"}, "method": {"name": "r²SCAN", "program": "dft", "known_error": "These runs use the DFT code's usual PAW data, as the ground state did."}, "notes": ["The hyperfine field rests on the calculated magnetic order, leaves out its orbital and dipolar parts, which can be as large, and isn't given as a value. It has hardly been tested at this nucleus, and may be several times off.", "Spin–orbit coupling is left out, which can move the gradients at and beside Ir and Pt. In our tests it moved some heavy elements' by next to nothing, and Bi's in Bi₂Se₃ by over half.", "The gradients are those of the magnetic state, whose order, uneven filling of the orbitals or slight distortion can give a site a gradient or an asymmetry that the structure's symmetry forbids.", "The line was fitted to shifts from −2.26 to +0.26 mm/s, so one outside that range may be further off.", "The remaining notes are on the crystal's structure and ground state.", "r²SCAN can give a metal moments that are too large, or that the real one lacks, and can choose the wrong order."], "structure": {"origin_choice": 2, "cell": {"a": 2.712, "c": 10.971}, "sites": [["Ni", "2c", 0.25, 0.25, 0.2434], ["Ir", "2c", 0.25, 0.25, 0.9138], ["Pt", "2c", 0.25, 0.25, 0.595]], "relaxed_in": "r²SCAN", "starting_structure": "a calculated one from the Alexandria database"}, "values": {"sites": {"Ir": {"isomer_shift_mm_per_s": 0.3, "quadrupole_splitting_mm_per_s": 0.44, "Vzz_1e21_V_per_m2": 2.87, "asymmetry": 0, "Vzz_axis": "along c", "contact_hyperfine_field_T": null}}}, "ground_state": {"method": "r²SCAN", "program": "dft", "energy_above_hull_meV_per_atom": 59, "magnetic_order": "antiferromagnetic"}, "notes_on_the_results": {"notes": ["The parameters are for atoms at rest. Velocities are for the γ ray of 73 keV. The splitting has the sign of eQVzz, for the ground level's tabulated quadrupole moment Q of +751 mb (Stone, IAEA, INDC(NDS)-0833, 2021).", "At Ir the calculation gives a contact hyperfine field of size 20.4 T.", "By Löwdin's projections in the DFT code, Ir's d orbitals hold 7.91 electrons, and dxy + dx²−y² − (dxz + dyz)/2 − dz² is −0.06, with z along the axis of Vzz. These counts move charge from anions to cations, so they compare only between sites with like neighbours, and to about 0.03 electron. A positive imbalance makes Vzz more positive, but uneven p orbitals, which aren't counted, often outweigh it.", "The isomer shift is against Ir metal, from the density at the nucleus by a straight line that is fitted to the measured shifts of 7 sites. So few sites make the known error itself unsure, and five of them are complex ions, which we calculated in salts of our own choice."]}, "run_times": {"this_property": ["r²SCAN single point with electric field gradients (6 atoms, 4,840 k-points, spin-polarised): 2.4 min on 16 vCPUs (Intel Xeon).", "r²SCAN single point with electric field gradients on a coarser k-mesh as a check (6 atoms, 2,312 k-points, spin-polarised): 4.1 min on 4 vCPUs (Intel Xeon).", "r²SCAN single point (6 atoms, 1,014 k-points, spin-polarised): 2.0 min on 4 vCPUs (AMD EPYC).", "Together these used 63 vCPU-minutes."]}}